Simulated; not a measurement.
{"step": "SiBr2N(CH3)2* → SiBrN(CH3)2* + Br*", "face": "C49-TiSi₂(021)", "about": "Part of a network of reactions for the thermal atomic layer deposition of TiSi2 on itself. The slab was cut from the crystal at rev-vdW-DF2's lattice (a = 3.537, b = 13.585, c = 3.572 Å), and is 8.6 Å thick, with its lowest 56% of atoms held and Si outermost. In rev-vdW-DF2 it had the lowest surface energy, by only 0.1%, of 34 endings of 9 low-index faces that aren't polar, each in its smallest cell, at chemical potentials midway between those of the film's equilibria with its two neighbouring solids. In rev-vdW-DF2's tests of this slab with Cl, CO and an adatom, a finer k-mesh than the energies' moved an energy of adsorption by up to 0.010 eV (0.7%), a wider cell (where the site was the same) by 0.01 eV (0.8%), and more held layers by 0.04 eV (3.3%), where the percentages are of those energies' mean size. By rev-vdW-DF2's static energies this ending would take up more Si even at the film's Si-poor limit, so a lone fragment here binds to a face that would probably be partly covered. The solid TiSi2 of a cycle's reactions is the usual form, against which this one's static energy is -0.015 eV an atom in rev-vdW-DF2. The film is taken to be this form of the crystal, though it may grow in another, or be amorphous.", "method": "Plane-wave PAW DFT in our DFT code. rev-vdW-DF2 made the structures and vibrations, from starts that learned potentials proposed, and r²SCAN+rVV10, optB88-vdW and RPBE are single points on those structures. optB88-vdW is close kin to rev-vdW-DF2, so their agreement shows little, and RPBE has no dispersion, so it binds large fragments too weakly. A star marks what is adsorbed. Each fragment is alone in its cell on a clean face, where a film that grows is crowded and rough. Energies are electronic, with no zero-point energy unless they say so. The slab is Ti30Si60, with its lowest 50 atoms held, in a cell of 1.36 nm² by 25 Å, with a dipole correction. Its k-mesh is 2×2 shifted for structures and 3×3 for energies, which are extrapolated from a Gaussian smearing of 0.2 eV. Each energy had a search for lower electronic states. rev-vdW-DF2's also tested for a magnet, and the other methods have spin only where it found one. Wavenumbers are with the slab held still, so by the reduced mass the stretch of a bond to one of its atoms is too low, by up to about half where that atom is much the lighter. Reactants and products are each at their lowest found, and apart, from runs that aren't among those timed here. Atoms count as bonded within 1.22 times the sum of their covalent radii plus 0.1 Å, and hollows of different stacking aren't told apart.", "search": "The learned potential PET-MAD began 18 scans and 40 guesses with the bonds half made, and refined the lowest, which it also tried at 24 other places. Another learned potential climbed from 32 copies of the lowest tops. DFT tried 4 of the lowest paths, and a lower one may exist. Moves between sites and conformers are taken to be faster than the step. One calculator jumped between all these structures, which is the likely cause of any warning on its trajectory's energy.", "known_errors": ["Against 15 barriers of small molecules on Ru, Rh, Ir and NiAl, derived from measurements (three are those of functionals that match molecular beams, one of them RPBE), the mean absolute error was 0.41 eV (46% of the mean size) in rev-vdW-DF2, 0.50 (55%) in r²SCAN+rVV10, 0.35 (39%) in optB88-vdW and 0.16 (18%) in RPBE. On average rev-vdW-DF2 put the 7 from the gas 0.56 eV (77%) too low, the 5 splittings on the surface 0.29 eV (31%) too low and the 3 recombinations 0.28 eV (22%) too high. In rev-vdW-DF2, 29 differences between them of over 0.2 eV (0.87 on average) were 58% off, and 86% had the right sign. So rev-vdW-DF2 missed our pass mark (0.2 eV and 25%, with differences under 50% off and 85% right in sign). RPBE met it. Trends between faces are barely tested. No measured case had a halogen, a precursor or a large ligand, or was on Mo or a silicide.", "A random 162 steps were searched again on PET-MAD alone, about three times as hard and from another seed. In rev-vdW-DF2 its top was over 0.1 eV lower (about 14% of a typical barrier) in 24, and that much higher in 11. Only 10 of the lower ones were converged saddles that lead to the products, and those were at most 0.5 eV lower.", "As a test of the program alone, VASP made r²SCAN+rVV10 single points on the same structures for 1099 steps of smaller fragments without spin. Its barriers differed from our DFT code's by a mean 0.004 eV (0.6% of their mean size), and by at most 0.03."], "outcome": "The top is a saddle that was converged on DFT's forces, with a negative curvature along its mode. DFT relaxations from its two sides gave the structures before and after it. Those could stop at 0.05 eV/Å, so either may be a shelf and no true minimum.", "top_above_the_reactants_eV": {"rev-vdW-DF2": 0.07, "r²SCAN+rVV10": 0.04, "optB88-vdW": 0.1, "RPBE": 0.13, "range": "0.09 eV, of values near zero (0.06 eV without RPBE)"}, "reaction_energy_eV": {"rev-vdW-DF2": -0.73, "r²SCAN+rVV10": -0.89, "optB88-vdW": -0.68, "RPBE": -0.69, "range": "0.21 eV, 28% of their mean size (0.21 eV without RPBE)", "signs": "agree"}, "rates": {"about": "By transition-state theory, at kT/h over the highest in free energy of the top and the two sides, with no tunnelling, diffusion or count of equivalent paths. Where two fragments meet, a constant is per site, and is to be multiplied by both coverages. The adsorbate's atoms vibrate harmonically on a rigid slab, with imaginary modes and those under 50 cm⁻¹ raised to that, which understates the entropy of what is loosely bound.", "°C": [200, 300, 400], "forward": {"rev-vdW-DF2_zero_point_change_to_the_top_eV": -0.01, "rev-vdW-DF2_prefactor_over_the_top_at_300_°C_per_s": "1.6e+12", "log10_rate_constant_per_s": {"rev-vdW-DF2": [11.5, 11.6, 11.7], "r²SCAN+rVV10": [11.8, 11.9, 11.9], "optB88-vdW": [11.2, 11.4, 11.5], "RPBE": [10.9, 11.1, 11.3], "range": [0.9, 0.8, 0.6], "range_without_RPBE": [0.6, 0.5, 0.4]}}, "backward": {"rev-vdW-DF2_zero_point_change_to_the_top_eV": 0.0, "rev-vdW-DF2_prefactor_over_the_top_at_300_°C_per_s": "1.8e+12", "log10_rate_constant_per_s": {"rev-vdW-DF2": [3.7, 5.2, 6.2], "r²SCAN+rVV10": [2.2, 4.0, 5.2], "optB88-vdW": [4.0, 5.4, 6.5], "RPBE": [3.5, 5.1, 6.1], "range": [1.8, 1.4, 1.3], "range_without_RPBE": [1.8, 1.4, 1.3]}}}, "in_rev-vdW-DF2": {"apart": {"SiBr2N(CH3)2*": "N to 1 Si; Si to 1 Si and 1 Ti", "Br*": "Br to 1 Si and 1 Ti", "SiBrN(CH3)2*": "N to 1 Si; Si to 2 Si and 1 Ti"}, "along_the_path": {"before": {"eV_against_the_top_on_the_structures_mesh": -0.07, "parting_Si10–Br11_Å": 2.31, "bonded": "N to 1 Si; Si to 1 Si and 1 Ti"}, "top": {"eV_against_the_top_on_the_structures_mesh": 0.0, "parting_Si10–Br11_Å": 2.44, "bonded": "N to 1 Si; Si to 2 Si and 1 Ti; Br to 1 Si"}, "after": {"eV_against_the_top_on_the_structures_mesh": -0.81, "parting_Si10–Br11_Å": 3.93, "bonded": "N to 1 Si; Si to 2 Si and 1 Ti; Br to 1 Si and 1 Ti"}}, "at_the_top": {"bonds_to_the_slab_Å": {"N5–Si(s)": [1.98], "Si10–Ti(s)": [2.54], "Si10–Si(s)": [2.8, 2.91], "Br11–Si(s)": [2.75]}, "own_bonds_Å": {"C1–N5": 1.49, "N5–C6": 1.49, "N5–Si10": 1.93, "Si10–Br11": 2.44, "Si10–Br12": 2.3}, "bader_charge_e": -0.66, "bader_charges_e": {"C1": 0.28, "N5": -1.49, "C6": 0.27, "Si10": 1.26, "Br11": -0.54, "Br12": -0.62}, "work_function_eV": {"clean": 4.95, "with_it": 4.44}, "d_band_centre_of_the_bonded_atoms_when_clean_eV": 1.01, "largest_move_of_a_slab_atom_Å": 0.22, "wavenumbers_cm-1": "26i 49 55 65 80 121 128 178 193 212 235 265 300 322 348 383 465 501 864 997 1069 1093 1138 1199 1383 1410 1419 1424 1441 1442 2931 2934 3002 3011 3028 3038", "structure_Å": "C1 0.00 0.00 2.63; H2 0.46 0.13 3.62; H3 -1.08 -0.20 2.74; H4 0.13 0.92 2.04; N5 0.62 -1.16 1.93; C6 0.29 -2.40 2.69; H7 0.73 -3.27 2.20; H8 -0.81 -2.52 2.70; H9 0.67 -2.32 3.72; Si10 2.45 -1.04 1.32; Br11 2.98 1.19 2.16; Br12 3.57 -2.17 2.98; Si(s) -0.04 -1.36 0.08; Ti(s) 2.39 -1.29 -1.21; Si(s) 2.67 -3.64 0.02; Si(s) 2.17 1.28 -0.47"}}, "run_times": ["a search for a fragment's poses with the learned potential PET-MAD (102 atoms): 771 s on 16 vCPUs (Intel Xeon).", "a search for a step's saddles with the learned potential PET-MAD (102 atoms): 1,522 s on 16 vCPUs (Intel Xeon).", "rev-vdW-DF2 search for a saddle and its ends in our DFT code, with the learned potential PET-MAD choosing the steps, 4 runs (102 atoms): 373 to 1,455 s each on 16 vCPUs (AMD EPYC, Intel Xeon).", "rev-vdW-DF2 relaxation of a slab in our DFT code (90 atoms): 52 s on 16 vCPUs (Intel Xeon).", "rev-vdW-DF2 single point on a slab in our DFT code, with a search for lower electronic states, 3 runs (90 to 102 atoms): 31 to 862 s each on 16 vCPUs (AMD EPYC, Intel Xeon).", "r²SCAN+rVV10 single point on a slab in our DFT code, with a search for lower electronic states, 2 runs (90 to 102 atoms): 119 to 185 s each on 16 vCPUs (AMD EPYC).", "optB88-vdW single point on a slab in our DFT code, with a search for lower electronic states, 2 runs (90 to 102 atoms): 33 to 169 s each on 16 vCPUs (AMD EPYC, Intel Xeon).", "RPBE single point on a slab in our DFT code, with a search for lower electronic states, 2 runs (90 to 102 atoms): 44 to 65 s each on 16 vCPUs (AMD EPYC).", "searches for saddles and their ends with a learned potential, and not DFT (102 atoms): 20 s on one shared H100.", "rev-vdW-DF2 force constants of an adsorbate by finite differences in our DFT code, 2 runs (102 atoms): 759 to 799 s each on 16 vCPUs (Intel Xeon)."]}